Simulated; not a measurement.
{"formula": "Fr2Cd2Te3", "space_group": "C2/m", "property": "spin–orbit splittings at the band edges", "method": {"name": "r²SCAN with spin–orbit coupling", "program": "dft", "known_error": "In our tests on 11 semiconductors with no atom heavier than tellurium, r²SCAN's split-off energies were typically 5% under the measured ones (in Carrier and Wei, arXiv:cond-mat/0403409), while its gaps are usually too narrow, and its spin splittings have had only one test against measurement (Sakano et al., arXiv:1205.3005)."}, "notes": ["The bands, and so the gap, were made self-consistent with spin–orbit coupling, with no atom moved.", "The crystal has an inversion, which with time reversal keeps every level twofold, so no band's spins are split.", "Coordinates of k are in the reciprocal axes of the conventional cell.", "The remaining notes are on the crystal's structure and ground state.", "Nearly all the compounds of Fr from which the hull is built are copies of like elements' compounds, so a missing competing phase is likelier than usual.", "The gap in r²SCAN+rVV10 is typically 20 to 30% too narrow, by our tests.", "With spin–orbit coupling a gap in r²SCAN+rVV10 is usually too narrow, so it needn't be nearer the real one than the gap without."], "values": {"r²SCAN_gap_without_the_coupling_eV": 1.26, "r²SCAN_gap_with_the_coupling_eV": 1.14, "valence_top_at": "Γ", "conduction_bottom_at": "near k = (0.49, 0, 0.28)", "valence_spin_splitting_meV": 0, "valence_spin_splitting_coefficient_α_eV_Å": 0, "conduction_spin_splitting_meV": 0, "conduction_spin_splitting_coefficient_α_eV_Å": 0}, "structure": {"cell": {"a": 16.635, "b": 4.711, "c": 9.672, "beta": 129.25}, "sites": [["Fr", "4i", 0.435, 0, 0.2174], ["Cd", "4i", 0.1984, 0, 0.3254], ["Te", "2a", 0, 0, 0], ["Te", "4i", 0.1828, 0, 0.612]], "relaxed_in": "r²SCAN+rVV10", "starting_structure": "a guess, made by putting other elements into a known structure and scaling its cell"}, "ground_state": {"method": "r²SCAN+rVV10", "program": "dft", "energy_above_hull_meV_per_atom": 56, "magnetic_order": "none"}, "notes_on_the_results": {"notes": ["Without the coupling, neither edge is a threefold level that lies clear of the other bands, so no split-off energy is given."]}, "run_times": {"this_property": ["r²SCAN single point, 2 runs (7 atoms): 15 s (40 k-points) and 35 s (135 k-points) on 4 vCPUs (Intel Xeon).", "r²SCAN single point with band energies, 3 runs (7 atoms, 40 k-points): from 18 s (bands at 11 k-points) to 45 s (bands at 87 k-points) on 4 vCPUs (Intel Xeon), summing to 94 s.", "r²SCAN+SOC single point with band energies (7 atoms, 40 k-points, with a search for the band edges over many further k-points): 6.4 min on 16 vCPUs (Intel Xeon).", "Together these used 1.9 vCPU-hours."]}}